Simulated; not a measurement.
{"formula": "In2Se3", "space_group": "P-3m1", "property": "core-level shift in X-ray photoemission", "of": {"line": "In 3d", "reference": "indium, in space group 139"}, "method": {"name": "r²SCAN without spin–orbit coupling, with a core electron taken out of one atom in a supercell of 45 atoms, and the valence electrons relaxed (ΔSCF). Our own script subtracts the reference crystal's result", "program": "VASP 6.6.1, with our DFT code and pydefect 0.10.1 for a charged supercell's images", "known_error": "In our tests on 31 lines of mostly covalent crystals with a gap and no oxygen or halogen, it missed the measured shifts by 0.3 eV on average, usually too high, and by about 0.9 in diamond, AlN and ZnS, while in ionic oxides most shifts were about 1 eV too high."}, "notes": ["The hole leaves the supercell charged. The screening part includes a correction of +0.22 eV for its periodic images, with the electrons' permittivity of 7.1 to 9.7 that our DFT code gives in r²SCAN.", "Counted from the valence band's top, as the known error's measurements of such crystals are too, a shift tells as much of that top as of the atom's charge. Counted from the Fermi level, as most spectra are, the line would lie higher by up to that top's real distance from the conduction band. The top is r²SCAN's, whose error differs between kinds of state, so a small shift between two crystals with unlike tops may be the functional's.", "A positive shift is a higher binding energy than the reference's. The initial-state part is from the level's depth in the ground state, and the screening part is positive where the hole is screened less well than in the reference. Satellites, vibrations and surfaces are left out.", "The level's depth is from the crystal's own cell, and the screening part from two runs of the supercell with the same settings, with the hole and without. There the hole's atom is a species of its own, and the others may have softer PAW files.", "The reference was calculated at its measured structure.", "The remaining notes are on the crystal's structure and ground state.", "A real form can lie above another if it is made at high pressure or temperature. DFT can also misrank two forms, as r²SCAN puts rutile above anatase, and hcp Co above bcc."], "caution": "The crystal's structure or ground state is in some doubt; see the notes after the results.", "values": {"binding_energy_from_the_valence_band_top_eV": 443.84, "binding_energy_shift_eV": -0.06, "initial_state_part_eV": -0.76, "screening_part_eV": 0.7, "counted_from": "the valence band's top", "reference_counted_from": "the Fermi level"}, "structure": {"cell": {"a": 3.955, "c": 9.547}, "sites": [["In", "2d", "1/3", "2/3", 0.1947], ["Se", "1a", 0, 0, 0], ["Se", "2d", "1/3", "2/3", 0.6661]], "relaxed_in": "r²SCAN+rVV10", "starting_structure": "a calculated one from the Materials Project"}, "ground_state": {"method": "r²SCAN+rVV10", "program": "our DFT code", "energy_above_hull_meV_per_atom": 20, "magnetic_order": "none"}, "notes_on_the_results": {"notes": ["The remaining notes are on the crystal's structure and ground state.", "The crystal lies 20 meV per atom above another structure of this formula, one built by analogy with a form of In₂S₃, in space group I4_1/amd.", "In r²SCAN+rVV10, a gap as narrow as this crystal's is often half the real one, or less."]}, "run_times": {"this_property": ["Our DFT code, r²SCAN DFPT permittivity and Born charges with their ground state (5 atoms, 243 k-points, 243-point k-mesh for the density and further k-points of its own for the field's response): 25 s on 16 vCPUs (AMD EPYC).", "pydefect, image-charge correction: 2 s on 4 vCPUs (AMD EPYC).", "Its runs, timed or not, include those on its reference."]}}